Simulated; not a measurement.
{"formula": "SrSO4", "space_group": "Cmcm", "property": "elastic stiffness", "method": {"name": "r²SCAN, from the stresses under strains of about 1% with the atoms relaxed, at 0 K", "program": "dft", "known_error": "In our tests of r²SCAN on semiconductors and insulators without moments, the bulk modulus was typically 6% from the measured one (167 crystals), and the shear modulus 4%, mostly too high (57)."}, "notes": ["The constants are the independent ones, in Voigt's notation, with x along a and y in the plane of a and b.", "The first three moduli are a polycrystal's, as Hill's means of Reuss's and Voigt's bounds, and they give the sound speeds and the Debye temperature. The hydrostatic bulk modulus is a single crystal's, in the limit of zero pressure. The minimum conductivity is Cahill's estimate of what vibrations alone would carry in the same solid fully disordered, at high temperature, and isn't the crystal's.", "An elastically stable crystal can still have unstable vibrations.", "The remaining notes are on the crystal's structure and ground state.", "The gap in r²SCAN is typically 20 to 30% too narrow, by our tests."], "caution": "Some of these results are doubtful; see the notes after them.", "values": {"bulk_modulus_GPa": 57.5, "shear_modulus_GPa": 24.4, "young_modulus_GPa": 64.1, "poisson_ratio": 0.31, "elastically_stable": true, "elastic_constants_GPa": {"C11": 120, "C12": 27.5, "C13": 9.5, "C22": 140, "C23": 24.0, "C33": 139, "C44": 23.8, "C55": 6.1, "C66": 17.5}, "density_g_per_cm3": 3.5, "hydrostatic_bulk_modulus_GPa": 57.2, "bulk_modulus_bounds_GPa": [57.2, 57.9], "shear_modulus_bounds_GPa": [16.8, 32.0], "universal_anisotropy_index": 4.5, "bulk_over_shear_modulus": 2.36, "young_moduli_along_x_y_z_GPa": [114, 131, 134], "linear_compressibilities_along_x_y_z_per_TPa": [6.78, 4.79, 5.92], "longitudinal_sound_speed_km_per_s": 5.08, "transverse_sound_speed_km_per_s": 2.64, "mean_sound_speed_km_per_s": 2.96, "debye_temperature_K": 361, "minimum_lattice_thermal_conductivity_W_per_m_K": 0.97}, "measured": ["Measured on SrSO4 (celestite, Pnma): Poisson's ratio 0.38 (isotropic polycrystal average).", "Measured on SrSO4 (celestite, Pnma): Poisson's ratio 0.38 (isotropic polycrystalline average).", "Measured on SrSO4 (celestite, Pnma): Poisson's ratio 0.38.", "Measured on SrSO4 (Pnma): bulk modulus 63 GPa (100 K).", "Measured on SrSO4 (celestite, Pnma): bulk modulus 82.5 GPa (isotropic polycrystal average).", "Measured on SrSO4 (celestine, Pnma): density 3.96 g/cm³.", "Measured on SrSO4 (celestite, Pnma): density 3.97 g/cm³ (given as specific gravity).", "Measured on SrSO4 (celestite, Pnma): density 3.9 g/cm³ (given as specific gravity).", "Measured on SrSO4 (celestite, Pnma): longitudinal speed of sound 5280 m/s.", "Measured on SrSO4 (celestite, Pnma): longitudinal speed of sound 5.28 km/s (isotropic polycrystalline average).", "Measured on SrSO4 (celestite, Pnma): shear modulus 21.4 GPa.", "Measured on SrSO4 (celestite, Pnma): shear modulus 21.4 GPa (isotropic polycrystalline average).", "Measured on SrSO4 (celestite, Pnma): shear modulus 21.5 GPa (single crystal, 298 K, isotropic average).", "Measured on SrSO4 (celestite, Pnma): transverse speed of sound 2.33 km/s.", "Measured on SrSO4 (celestite, Pnma): transverse speed of sound 2.33 km/s (isotropic polycrystal average)."], "structure": {"cell": {"a": 7.275, "b": 6.503, "c": 7.376}, "sites": [["Sr", "4c", 0, 0.1598, 0.25], ["S", "4c", 0, 0.6606, 0.25], ["O", "8f", 0, 0.2037, 0.5887], ["O", "8g", 0.1643, 0.5262, 0.25]], "relaxed_in": "r²SCAN", "starting_structure": "a calculated one from the Alexandria database"}, "ground_state": {"method": "r²SCAN", "program": "dft", "energy_above_hull_meV_per_atom": 9, "magnetic_order": "none"}, "notes_on_the_results": {"notes": ["The crystal is so anisotropic that its polycrystal's shear modulus, and what follows from that, is only a rough guide.", "The remaining notes are on the crystal's structure and ground state.", "The crystal lies 9 meV per atom above another structure of this formula, one built by analogy with a form of SrSeO₄, in space group P2_1/c.", "Another structure of this formula, a measured one (COD 9004483) in space group Pnma, lies 7 meV per atom below the crystal."]}, "run_times": {"this_property": ["r²SCAN relaxation in a fixed cell for the elastic constants, 6 runs (12 atoms, 108 k-points): from 8 s (5 steps) to 13 s (6 steps) on 16 vCPUs (AMD EPYC), summing to 67 s.", "r²SCAN relaxation in a fixed cell for the elastic constants (12 atoms, 108 k-points, 2 steps): 12 s on 4 vCPUs (AMD EPYC).", "Together these used 19 vCPU-minutes."]}}